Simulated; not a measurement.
{"subject": "Diffusion of one Re adatom on fcc Co(111)", "series": ["Adatoms on fcc Co(111), in which the adatom changes", "Re adatoms on metals' close-packed faces, in which the substrate's metal changes"], "substrate": "The cell has Co₆₄ and one adatom, in 10.06 × 10.06 Å at 60°, and is 21.9 Å high. It was cut from the fcc crystal (a = 3.557 Å in RPBE), with close-packed rows along x, and its lowest 32 atoms are held. In RPBE the slab's moments of over 0.3 μB are all parallel. The clean slab was relaxed in each semilocal method, also from one random shake, which found nothing lower by over 0.02 eV. No other reconstruction was tried, whatever the real face does.", "method": {"RPBE": "Plane-wave PAW in the DFT code, with a cutoff of 420 eV (the middle of a smooth one), 3 × 3 k-points centred on Γ, Gaussian smearing of 0.15 eV extrapolated to zero, and a dipole correction. Spin is collinear, with a free moment. Each site and saddle is converged to 0.03 eV/Å on DFT's own forces, and each saddle's DFT curvature along its path is negative or nearly zero, unless a doubt says otherwise. Forces had an SCF tolerance of 1e-6 eV an atom, which is looser than the default. Each energy had the default, and the program's search for lower electronic states. In a magnetic slab that search keeps the order of the slab's moments.", "r²SCAN+rVV10": "Converged in the same way at its own lattice constant (-1.5%), with a cutoff of 510 eV. Its points began at RPBE's, and it had no search of its own for other sites or paths.", "search": "The learned potential PET-OMat-S v1.0.0, corrected to this case's 12 RPBE points, proposed the structures. From 6 unlike places it found 2 sites and traced 2 paths between sites, and 4 exchanges with one surface atom, of which DFT followed the lowest if it came within about 0.6 eV of the hops. Every energy here is DFT's, but which sites a saddle joins, and the stability of each point in other directions, rest on that corrected potential. An exchange that DFT didn't follow can still end far below the adatom's lowest site.", "left_out": "The energies have no zero-point or thermal part, and no spin–orbit coupling. The cell is neutral, and the surface has no defects but those named."}, "known_errors": ["Against 87 measured barriers on flat faces, mostly of metals, r²SCAN+rVV10's median error is 26% (0.08 eV), more often too high than too low, which misses our mark of 20%. Between cases that share an adatom or a substrate and differ by over 0.1 eV, it has the right order in 169 of 186 pairs, with a mean error of 47% of the mean difference. The measurements have errors too, and those of different laboratories sometimes differ severalfold. On the 67 that all three have, the median errors are 25% in r²SCAN+rVV10, 26% in PBEsol and 19% in RPBE.", "Against 26 measured adsorption energies of metal atoms, nearly all on metals, r²SCAN+rVV10's median error is 26% (0.53 eV; always guessing the measured median gives 15%), and it binds too strongly in 21. That misses our mark of 10%.", "A harder search from other starts, begun on another potential, was made for 24 random cases of this sort. It changed none of 31 barriers by over 0.03 eV, and 2 more had a value in only one of the searches. Rearranged structures are only met by chance, and it met one over 0.1 eV below the usual search's lowest in 1 of those cases. In one its lowest site was 1.6 eV (20%) higher.", "In 15 random cases on flat metals, two more layers with a finer k-mesh and more vacuum changed barriers by a mean of 0.01 eV (2% of their mean size) and at most 0.03 eV, and adsorption energies by a mean of 0.04 eV (1% or less of their mean size) and at most 0.14 eV. In 1 case the larger cell gave no barrier. In one more the two cells' lowest sites were unlike structures, 2.8 eV apart.", "In 11 random cases on flat metals, a wider cell changed barriers by a mean of 0.01 eV (3% of their mean size) and at most 0.07 eV, and adsorption energies by a mean of 0.04 eV (1% of their mean size) and at most 0.11 eV. In one more the two cells' lowest sites were unlike structures, 1.1 eV apart."], "meanings": "An adsorption energy is from the clean slab and the free atom, and is negative where the atom binds. A barrier for hopping is the highest saddle on the lowest route that was found from the adatom's lowest site to a copy of it, less that site's energy. A structure counts as rearranged, and not as a site, if an atom of the slab has left its place, or if the adatom lies over 2 Å below where it would touch the slab from above (by covalent radii).", "doubts": ["Some of these results are doubtful; see the notes after them."], "energies_eV": {"barrier for hopping, in the easiest direction": {"RPBE": 0.293, "r²SCAN+rVV10": 0.036}, "adsorption energy": {"RPBE": -3.949, "r²SCAN+rVV10": -4.569}}, "rates_per_second": {"about": "At 25, 100, 250 and 400 °C, for crossing one copy of that saddle from the site that its barrier counts from, by transition-state theory with no tunnelling or recrossing. Every method takes RPBE's prefactors, which treat the adatom alone, on a held slab, as a quantum harmonic oscillator. The prefactors haven't been checked against measurements, and an error of 0.1 eV in a barrier changes a rate 49-fold at 25 °C and 5.6-fold at 400 °C.", "hopping, in the easiest direction": {"prefactor": "3.3e12, 3.3e12, 3.3e12, 3.3e12 (from vibrations of 2.7, 2.7 and 4.6 THz at the site, and 2.6 and 3.9 THz across the saddle)", "note": "The barrier is under 3 kT from 25 °C in r²SCAN+rVV10. The motion is then no longer by separate hops, and the rate is only a scale.", "RPBE": "3.7e7, 3.6e8, 4.9e9, 2.1e10", "r²SCAN+rVV10": "8.1e11, 1.1e12, 1.5e12, 1.8e12"}}, "routes_in_RPBE": {"barrier for hopping, in the easiest direction": "Routes of this height span the whole plane. On the corrected potential one of them has 2 moves, of 1.5 and 1.5 Å, and advances by (1.3, -2.2) Å."}, "sites_and_saddles_in_RPBE": {"lowest site": {"place": "an hcp hollow (above an atom of the second layer)", "nearest_neighbours_A": "3 Co at 2.23", "height_over_the_clean_slab's_outermost_atom_A": 1.64, "most_displaced_atom_of_the_slab": "Co, by 0.12 Å", "adatom's_Bader_charge_e": -0.01, "adatom's_Hirshfeld_moment_muB_along_the_top_layer's": -0.16, "change_in_the_work_function_eV": -0.6, "atoms_around_the_adatom_A": "Re 0.00 0.00 0.00; Co -1.35 0.78 -1.59; Co 0.00 -1.56 -1.59; Co 1.36 0.78 -1.59; Co -2.50 -1.45 -1.59; Co 0.00 2.89 -1.59; Co 2.50 -1.45 -1.59; Co 0.00 0.00 -3.60; Co -3.78 0.73 -1.64; Co -2.52 2.91 -1.64; Co -1.26 -3.64 -1.64; Co 1.26 -3.64 -1.64; Co 3.79 0.73 -1.64; Co 2.53 2.91 -1.64"}, "saddle of the hop": {"energy_over_the_lowest_site_eV": 0.293, "place": "0.3 Å from an fcc hollow (above no atom of the second layer)", "nearest_neighbours_A": "2 Co at 2.24, 1 Co at 2.38", "height_over_the_clean_slab's_outermost_atom_A": 1.71, "most_displaced_atom_of_the_slab": "Co, by 0.13 Å", "adatom's_Bader_charge_e": -0.06, "adatom's_Hirshfeld_moment_muB_along_the_top_layer's": 0.65, "change_in_the_work_function_eV": -0.56, "adatom's_rough_share_of_the_motion_along_the_path": 0.72, "atoms_around_the_adatom_A": "Re 0.00 0.00 0.00; Co 1.39 -0.40 -1.71; Co -1.39 -0.40 -1.71; Co 0.00 1.78 -1.59; Co 0.00 -2.50 -1.61; Co -2.52 1.81 -1.67; Co 2.52 1.81 -1.67; Co 0.00 -1.12 -3.68; Co -2.53 -2.57 -1.70; Co 2.53 -2.57 -1.70; Co -1.26 1.08 -3.68; Co 1.26 1.08 -3.68; Co -3.79 -0.38 -1.72; Co 3.79 -0.38 -1.72"}, "other site 1": {"energy_over_the_lowest_site_eV": 0.279, "place": "an fcc hollow (above no atom of the second layer)", "nearest_neighbours_A": "3 Co at 2.27", "height_over_the_clean_slab's_outermost_atom_A": 1.73, "most_displaced_atom_of_the_slab": "Co, by 0.09 Å", "adatom's_Bader_charge_e": -0.04, "adatom's_Hirshfeld_moment_muB_along_the_top_layer's": 0.54, "change_in_the_work_function_eV": -0.59, "atoms_around_the_adatom_A": "Re 0.00 0.00 0.00; Co -1.32 -0.76 -1.68; Co 1.33 -0.76 -1.68; Co 0.00 1.53 -1.68; Co 0.00 -2.90 -1.67; Co -2.51 1.45 -1.67; Co 2.51 1.45 -1.67; Co 0.00 -1.46 -3.70; Co -1.26 0.73 -3.70; Co 1.27 0.73 -3.70"}}, "clean_surface": {"work_function_eV": {"RPBE": 4.82, "r²SCAN+rVV10": 5.2}, "top_layer's_d_band_centre_from_the_Fermi_level_eV": {"RPBE": {"Co": -1.34}}, "largest_Hirshfeld_moment_of_an_atom_muB": {"RPBE": 1.76, "r²SCAN+rVV10": 1.86}}, "free_atom": {"moment_muB": {"RPBE": 5.0, "r²SCAN+rVV10": 5.0}}, "notes_on_the_results": {"doubts": ["At the saddle of the hop the curvature along the estimated path is +0.17 eV/Å² in r²SCAN+rVV10, so it may be a shallow dip beside a slightly higher saddle."]}, "run_times": ["r²SCAN+rVV10 relaxation of a bulk metal in the DFT code (1 atoms): 13 s on 8 vCPUs (AMD EPYC).", "r²SCAN+rVV10 relaxation of a clean slab (64 atoms): 470 s on 16 vCPUs (AMD EPYC).", "RPBE relaxation of a bulk metal in the DFT code (1 atoms): 6 s on 8 vCPUs (AMD EPYC).", "RPBE relaxation of a clean slab, 2 runs (64 atoms): 52 to 285 s each on 16 vCPUs (Intel Xeon).", "search for sites and paths on the learned potential PET-OMat-S v1.0.0 (65 atoms): 182 s on 8 vCPUs (AMD EPYC).", "RPBE single points that steer the search in the DFT code, 2 runs (65 atoms): 15 to 21 s each on one H100.", "search for sites and paths on the learned potential PET-OMat-S v1.0.0, corrected to the DFT points so far, 2 runs (65 atoms): 65 to 105 s each on 8 vCPUs (Intel Xeon).", "RPBE points that settle a minimum, and its search for lower states, in the DFT code, 2 runs (65 atoms): 35 to 48 s each on one H100.", "RPBE points that settle a saddle, and its search for lower states, in the DFT code (65 atoms): 47 s on one H100.", "RPBE single point of a clean slab, with the search for lower states, in the DFT code (64 atoms): 154 s on 16 vCPUs (AMD EPYC).", "RPBE states of a free atom in the DFT code (1 atoms): 10 s on 8 vCPUs (AMD EPYC).", "RPBE single points for the adatom's vibrations in the DFT code, 2 runs (65 atoms): 27 to 37 s each on one H100.", "r²SCAN+rVV10 single point of a clean slab, with the search for lower states, in the DFT code (64 atoms): 532 s on 16 vCPUs (Intel Xeon).", "r²SCAN+rVV10 states of a free atom in the DFT code (1 atoms): 32 s on 8 vCPUs (AMD EPYC).", "r²SCAN+rVV10 points that settle a minimum, and its search for lower states, in the DFT code, 2 runs (65 atoms): 45 to 75 s each on one H100.", "r²SCAN+rVV10 points that settle a saddle, and its search for lower states, in the DFT code (65 atoms): 106 s on one H100."]}